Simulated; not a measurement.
{"formula": "CaBiRuO6", "space_group": "P-31c", "property": "surface energy and band edges", "of": {"face": "(0 0 0 1)", "termination": "half a plane of Ca, with 3 O at 1.37 Å beneath it as cut"}, "method": {"name": "r²SCAN on a slab, with HSE06 for the band edges that are marked so", "program": "dft", "known_error": "Magnets with a gap are untested, and on ten faces of other crystals ionisation energies were on average 0.8 eV too low in r²SCAN and 0.4 eV off in HSE06, and up to 1.7 and 1.1 too low."}, "notes": ["The slab was started in the crystal's magnetic order, and no other was tried at the face.", "The band edges are the crystal's own, and leave out the face's states in the gap.", "The moments are sizes, for each element's outermost atoms, however deep those lie. Each is within a sphere whose radius is about 0.4 of its atom's shortest bond, so a change in that bond at the face changes the value by that alone.", "The cut leaves half of one plane on each side, and a face that ends in a whole plane can have very different values.", "The cut breaks 12.0 Ca–O (2.39 Å) bonds per nm², for the two new faces together.", "The slab's atoms weren't shaken in DFT, so any distortion that orders the orbitals at the face may have been missed. In our tests with a U on six faces whose ions have a choice of orbitals, shaking lowered two surface energies, by 12 and 23%.", "The slab is bare and stoichiometric. A learned potential (PET-OMat) chose its cut and starting positions, from which r²SCAN relaxed it, with its middle held. A reconstruction may have been missed.", "The remaining notes are on the crystal's structure and ground state.", "The magnetic orders were compared without spin–orbit coupling, which is strong on Ru, and can change which is lowest.", "r²SCAN can choose the wrong magnetic order, or give one to a crystal that really has none."], "caution": "Some of these results are doubtful; see the notes after them.", "values": {"surface_energy_J_per_m2": 0.79, "ionisation_energy_eV": 7.19, "electron_affinity_eV": 6.41, "ionisation_energy_hse06_eV": 8.31, "electron_affinity_hse06_eV": 6.28, "gap_at_face_eV": 0.36, "filled_surface_states_above_valence_top_eV": 0.43, "tensile_surface_stress_averaged_over_directions_N_per_m": -2.5, "outer_atoms_move_out_from_slab_middle_A": {"Ca": -1.32}, "moment_within_spheres_of_topmost_atoms_μB": {"Ru": 1.3}, "their_moment_within_spheres_in_the_crystal_μB": {"Ru": 1.44}}, "structure": {"cell": {"a": 5.375, "c": 9.853}, "sites": [["Ca", "2b", 0, 0, 0], ["Bi", "2c", "1/3", "2/3", 0.25], ["Ru", "2d", "2/3", "1/3", 0.25], ["O", "12i", 0.0256, 0.3763, 0.6392]], "relaxed_in": "r²SCAN", "starting_structure": "a calculated one from the Alexandria database", "slab": {"atoms": 108, "thickness_A": 29.6, "surface_cell": {"a": 5.38, "b": 9.3, "gamma": 90.0}}}, "ground_state": {"method": "r²SCAN", "program": "dft", "energy_above_hull_meV_per_atom": 30, "magnetic_order": "antiferromagnetic"}, "notes_on_the_results": {"notes": ["Relaxing moves Ca atoms by up to 1.3 Å, so the values are of a face that has rearranged, and may no longer end as it was cut.", "The values leave out spin–orbit coupling, which takes the crystal's gap from 0.79 to 0.80 eV, and can move both band edges.", "The remaining notes are on the crystal's structure and ground state.", "A non-collinear magnetic order, of which none was calculated, is likely to be lower.", "Without a U, the gap in r²SCAN of a compound with moments on an open d shell can be several times too narrow."]}, "run_times": {"this_property": ["The learned potential PET-OMat, first guess at the structure, which DFT may not use (36 atoms): 7 s on 4 vCPUs (AMD EPYC).", "The learned potential PET-OMat, screening and relaxations of candidate slabs, 4 runs: from 95 s (at most 96 atoms, 1 face) to 17 min (at most 200 atoms, 10 faces) on 16 vCPUs (AMD EPYC), summing to 24 min.", "r²SCAN relaxation in a fixed cell, 7 runs (spin-polarised, cell with vacuum): from 6.1 min (72 atoms, 15 k-points, 8 steps) to 19 min (180 atoms, 6 k-points, 7 steps) on 16 vCPUs (Intel Xeon), summing to 84 min.", "r²SCAN single point, 14 runs (spin-polarised): from 32 s (36 atoms, 96 k-points) to 32 min (108 atoms, 44 k-points, cell with vacuum) on 16 vCPUs, summing to 93 min.", "r²SCAN single point (108 atoms, 66 k-points, spin-polarised, cell with vacuum): 19 min on 32 vCPUs (Intel Xeon).", "r²SCAN single point with band energies, 5 runs (spin-polarised): from 30 s (36 atoms, 16 k-points, bands at 1 k-point) to 37 min (108 atoms, 44 k-points, bands at 22 k-points, cell with vacuum) on 16 vCPUs, summing to 76 min.", "HSE06 single point with band energies (36 atoms, 16 k-points, bands at 3 k-points, spin-polarised): 2.2 min on 16 vCPUs (Intel Xeon).", "HSE06 single point, 2 runs (spin-polarised, cell with vacuum): 9.3 min (72 atoms, 6 k-points) and 20 min (108 atoms, 4 k-points) on 16 vCPUs (Intel Xeon).", "HSE06 single point (72 atoms, 8 k-points, spin-polarised, cell with vacuum): 15 min on 32 vCPUs (Intel Xeon).", "Together these used 100 vCPU-hours.", "These runs were for 4 cuts of its faces together."]}}